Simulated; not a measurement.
{"material": "MgS/GaAs₀.₆₈₇₅P₀.₃₁₂₅ on GaAs₀.₆₈₇₅P₀.₃₁₂₅(110)", "family": "junctions between semiconductors of different families", "design": {"substrate": "GaAs0.6875P0.3125", "face": "110", "first": "MgS", "second": "GaAs0.6875P0.3125"}, "junction": "MgS/GaAs₀.₆₈₇₅P₀.₃₁₂₅ on GaAs₀.₆₈₇₅P₀.₃₁₂₅(110)", "substrate": "GaAs0.6875P0.3125", "face": "110", "method": "VASP. Each layer is strained to the substrate's lattice and relaxed in r²SCAN+rVV10. Its band edges are HSE06's, plus the shift that spin–orbit coupling gives the valence edge in r²SCAN. A superlattice of the two, relaxed in r²SCAN, lines them up. An alloy's conduction edge is the centre of its lowest unfolded valley. Its valence edge comes from the centre of its cell's three top levels, split again by the standard three-band formula, with its parents' calculated splitting under this strain and the cell's own strength of spin–orbit coupling.", "check_against_measurements": {"summary": "Against 14 measured junctions between families, the barrier for holes missed by 0.38 eV on average and by up to 0.75. Ten have germanium or its tin alloy as one side, six of them from one laboratory, and all ten steps came out too large in size. Only two join a III–V to a II–VI, and both came out about 0.2 eV too small. The other two, with silicon and copper chloride, came out 0.6 eV too small, and silicon-rich layers were left out of these rules after that was seen. Ten were measured on (001), where the offset depends on the interface's make-up, and all were calculated on (110). Barriers for electrons missed by 0.34 on average, their changes were no better than predicting none, and the gaps weren't scored.", "properties": {"barrier for holes": {"bar": "missed, with values 0.38 eV off on average against a bar of 0.34, though its error in a change is 0.17 where predicting no change has 0.49", "least_change_taken_as_resolved": "0.65 eV"}}, "failed": {"barrier for electrons": "an error in a change of 0.34 eV, against a bar of 0.17 and 0.33 for predicting no change"}}, "limits": "The atoms are at rest and the interfaces abrupt. Each layer is taken as coherent and uniform, whether or not it could be grown so. This method's gaps are mostly too small, by up to about 0.3 eV in cubic III–V compounds, 0.5 in cubic II–VI ones and 0.9 in ZnO, so it can close a narrow gap that is really open. Real interfaces between families mix and dope each other, which is left out. Against the centre of the top levels in cells of 256 atoms, in r²SCAN without spin–orbit coupling, an alloy's valence edge was mostly within 0.04 eV, but up to 0.12 too low in alloys of very unlike anions, whose highest, partly localised level lay up to 0.18 above it. The small cell also mixes the valleys, so the conduction edge can lie 0.3 eV above the cell's lowest level, and is then uncertain by about 0.1.", "definition": "A barrier is the step in energy that a carrier meets in passing from the first layer into the second, as the mean of the superlattice's two interfaces. For electrons it is the second layer's conduction edge less the first's, and for holes the first layer's valence edge less the second's.", "barriers_eV": {"HSE06": {"electrons": -0.291, "holes": -2.464}, "HSE06 with spin–orbit coupling": {"electrons": -0.291, "holes": -2.54}}, "alignment_as_calculated": "of type I, with both carriers in the second layer, though its smaller barrier is near enough to zero for the method's error to change the type", "first_layer": {"material": "MgS", "cell": "four atoms", "unstrained_a_by_Vegards_law_A": 5.647, "mean_strain_in_plane_percent": -1.12, "strain_along_growth_axis_percent": 1.1, "mean_tensile_stress_in_plane_GPa": -1.3, "mean_bond_lengths_A": {"Mg–S": 2.436}, "band_gap_eV": {"HSE06": 4.56, "HSE06 with spin–orbit coupling": 4.548}, "HSE06_valleys_above_conduction_edge_eV": {"Γ": [0.0], "X": [0.23, 0.23, 0.2], "Δ": [0.44, 0.44, 0.41], "L": [1.75, 1.75, 1.64, 1.64]}, "r2SCAN_splitting_of_top_two_valence_bands_eV": 0.054, "structure_before_relaxing": {"cell_A": [[3.948, 0.0, 0.0], [0.0, 5.584, 0.0], [0.0, 0.0, 4.02]], "symbols": ["Mg", "S", "Mg", "S"], "positions_A": [[0.0, 0.0, 1.005], [0.0, 1.396, 3.015], [1.974, 2.792, 3.015], [1.974, 4.188, 1.005]]}, "structure_after_relaxing": {"cell_A": [[3.948, 0.0, 0.0], [0.0, 5.584, 0.0], [0.0, 0.0, 4.037]], "symbols": ["Mg", "S", "Mg", "S"], "positions_A": [[-0.0, 0.011, 1.009], [0.0, 1.385, 3.028], [1.974, 2.803, 3.028], [1.974, 4.177, 1.009]]}}, "second_layer": {"material": "GaAs0.6875P0.3125", "cell": "one special quasirandom structure of 32 atoms", "unstrained_a_by_Vegards_law_A": 5.584, "mean_strain_in_plane_percent": 0.0, "strain_along_growth_axis_percent": -0.07, "mean_tensile_stress_in_plane_GPa": 0.0, "mean_bond_lengths_A": {"Ga–As": 2.437, "Ga–P": 2.375}, "band_gap_eV": {"HSE06": 1.806, "HSE06 with spin–orbit coupling": 1.717}, "HSE06_valleys_above_conduction_edge_eV": {"Γ": [0.0], "L": [0.14, 0.14, 0.16, 0.15], "Δ": [0.26, 0.26, 0.24], "X": [0.27, 0.27, 0.27]}, "splitting_of_top_two_valence_bands_from_its_parents_under_this_strain_eV": 0.0, "small_cells_own_highest_level_above_the_valence_edge_eV": 0.009, "structure_before_relaxing": {"cell_A": [[7.897, 0.0, 0.0], [0.0, 11.168, 0.0], [0.0, 0.0, 7.897]], "symbols": ["Ga", "As", "Ga", "As", "Ga", "P", "Ga", "As", "Ga", "As", "Ga", "As", "Ga", "As", "Ga", "P", "Ga", "As", "Ga", "As", "Ga", "As", "Ga", "As", "Ga", "As", "Ga", "P", "Ga", "P", "Ga", "P"], "positions_A": [[0.0, 0.0, 0.987], [0.0, 1.396, 2.961], [1.974, 2.792, 2.961], [1.974, 4.188, 0.987], [0.0, 0.0, 4.936], [0.0, 1.396, 6.91], [1.974, 2.792, 6.91], [1.974, 4.188, 4.936], [0.0, 5.584, 0.987], [0.0, 6.98, 2.961], [1.974, 8.376, 2.961], [1.974, 9.772, 0.987], [0.0, 5.584, 4.936], [0.0, 6.98, 6.91], [1.974, 8.376, 6.91], [1.974, 9.772, 4.936], [3.948, 0.0, 0.987], [3.948, 1.396, 2.961], [5.923, 2.792, 2.961], [5.923, 4.188, 0.987], [3.948, 0.0, 4.936], [3.948, 1.396, 6.91], [5.923, 2.792, 6.91], [5.923, 4.188, 4.936], [3.948, 5.584, 0.987], [3.948, 6.98, 2.961], [5.923, 8.376, 2.961], [5.923, 9.772, 0.987], [3.948, 5.584, 4.936], [3.948, 6.98, 6.91], [5.923, 8.376, 6.91], [5.923, 9.772, 4.936]]}, "structure_after_relaxing": {"cell_A": [[7.897, 0.0, 0.0], [0.0, 11.168, 0.0], [0.0, 0.0, 7.892]], "symbols": ["Ga", "As", "Ga", "As", "Ga", "P", "Ga", "As", "Ga", "As", "Ga", "As", "Ga", "As", "Ga", "P", "Ga", "As", "Ga", "As", "Ga", "As", "Ga", "As", "Ga", "As", "Ga", "P", "Ga", "P", "Ga", "P"], "positions_A": [[-0.045, -0.013, 0.937], [-0.008, 1.358, 2.967], [1.978, 2.778, 2.959], [1.976, 4.188, 0.97], [-0.003, -0.048, 4.984], [-0.009, 1.357, 6.899], [1.928, 2.729, 6.905], [1.975, 4.187, 4.948], [0.001, 5.606, 0.984], [-0.008, 7.017, 2.966], [1.97, 8.425, 3.005], [1.975, 9.773, 0.973], [-0.006, 5.597, 4.934], [-0.006, 7.019, 6.898], [2.019, 8.378, 6.862], [1.973, 9.774, 4.949], [3.995, -0.037, 0.984], [3.956, 1.36, 2.969], [5.918, 2.79, 2.965], [5.921, 4.19, 0.97], [3.95, -0.076, 4.936], [3.956, 1.363, 6.897], [5.968, 2.741, 6.898], [5.922, 4.189, 4.948], [3.948, 5.636, 0.933], [3.956, 7.015, 2.966], [5.927, 8.46, 2.961], [5.923, 9.77, 0.971], [3.955, 5.624, 4.983], [3.956, 7.018, 6.896], [5.88, 8.413, 6.902], [5.923, 9.772, 4.947]]}}, "superlattice_before_relaxing": {"cell_A": [[7.897, 0.0, 0.0], [0.0, 11.168, 0.0], [0.0, 0.0, 31.931]], "symbols": ["Mg", "S", "Mg", "S", "Mg", "S", "Mg", "S", "Mg", "S", "Mg", "S", "Mg", "S", "Mg", "S", "Mg", "S", "Mg", "S", "Mg", "S", "Mg", "S", "Mg", "S", "Mg", "S", "Mg", "S", "Mg", "S", "Mg", "S", "Mg", "S", "Mg", "S", "Mg", "S", "Mg", "S", "Mg", "S", "Mg", "S", "Mg", "S", "Mg", "S", "Mg", "S", "Mg", "S", "Mg", "S", "Mg", "S", "Mg", "S", "Mg", "S", "Mg", "S", "Ga", "As", "Ga", "As", "Ga", "P", "Ga", "As", "Ga", "As", "Ga", "As", "Ga", "As", "Ga", "P", "Ga", "As", "Ga", "As", "Ga", "As", "Ga", "As", "Ga", "As", "Ga", "P", "Ga", "P", "Ga", "P", "Ga", "As", "Ga", "As", "Ga", "P", "Ga", "As", "Ga", "As", "Ga", "As", "Ga", "As", "Ga", "P", "Ga", "As", "Ga", "As", "Ga", "As", "Ga", "As", "Ga", "As", "Ga", "P", "Ga", "P", "Ga", "P"], "positions_A": [[7.897, 0.011, 1.009], [7.897, 1.385, 3.028], [1.974, 2.803, 3.028], [1.974, 4.177, 1.009], [7.897, 0.011, 5.046], [7.897, 1.385, 7.065], [1.974, 2.803, 7.065], [1.974, 4.177, 5.046], [7.897, 0.011, 9.083], [7.897, 1.385, 11.102], [1.974, 2.803, 11.102], [1.974, 4.177, 9.083], [7.897, 0.011, 13.12], [7.897, 1.385, 15.139], [1.974, 2.803, 15.139], [1.974, 4.177, 13.12], [7.897, 5.595, 1.009], [7.897, 6.969, 3.028], [1.974, 8.387, 3.028], [1.974, 9.761, 1.009], [7.897, 5.595, 5.046], [7.897, 6.969, 7.065], [1.974, 8.387, 7.065], [1.974, 9.761, 5.046], [7.897, 5.595, 9.083], [7.897, 6.969, 11.102], [1.974, 8.387, 11.102], [1.974, 9.761, 9.083], [7.897, 5.595, 13.12], [7.897, 6.969, 15.139], [1.974, 8.387, 15.139], [1.974, 9.761, 13.12], [3.948, 0.011, 1.009], [3.948, 1.385, 3.028], [5.923, 2.803, 3.028], [5.923, 4.177, 1.009], [3.948, 0.011, 5.046], [3.948, 1.385, 7.065], [5.923, 2.803, 7.065], [5.923, 4.177, 5.046], [3.948, 0.011, 9.083], [3.948, 1.385, 11.102], [5.923, 2.803, 11.102], [5.923, 4.177, 9.083], [3.948, 0.011, 13.12], [3.948, 1.385, 15.139], [5.923, 2.803, 15.139], [5.923, 4.177, 13.12], [3.948, 5.595, 1.009], [3.948, 6.969, 3.028], [5.923, 8.387, 3.028], [5.923, 9.761, 1.009], [3.948, 5.595, 5.046], [3.948, 6.969, 7.065], [5.923, 8.387, 7.065], [5.923, 9.761, 5.046], [3.948, 5.595, 9.083], [3.948, 6.969, 11.102], [5.923, 8.387, 11.102], [5.923, 9.761, 9.083], [3.948, 5.595, 13.12], [3.948, 6.969, 15.139], [5.923, 8.387, 15.139], [5.923, 9.761, 13.12], [7.852, 11.155, 17.085], [7.889, 1.358, 19.115], [1.978, 2.778, 19.107], [1.976, 4.188, 17.118], [7.894, 11.12, 21.132], [7.888, 1.357, 23.047], [1.928, 2.729, 23.053], [1.975, 4.187, 21.096], [0.001, 5.606, 17.132], [7.889, 7.017, 19.114], [1.97, 8.425, 19.154], [1.975, 9.773, 17.121], [7.891, 5.597, 21.082], [7.891, 7.019, 23.046], [2.019, 8.378, 23.01], [1.973, 9.774, 21.097], [3.995, 11.131, 17.132], [3.956, 1.36, 19.117], [5.918, 2.79, 19.114], [5.921, 4.19, 17.118], [3.95, 11.092, 21.084], [3.956, 1.363, 23.045], [5.968, 2.741, 23.046], [5.922, 4.189, 21.096], [3.948, 5.636, 17.081], [3.956, 7.015, 19.114], [5.927, 8.46, 19.109], [5.923, 9.77, 17.119], [3.955, 5.624, 21.131], [3.956, 7.018, 23.044], [5.88, 8.413, 23.05], [5.923, 9.772, 21.095], [7.852, 11.155, 24.977], [7.889, 1.358, 27.007], [1.978, 2.778, 26.998], [1.976, 4.188, 25.01], [7.894, 11.12, 29.023], [7.888, 1.357, 30.939], [1.928, 2.729, 30.945], [1.975, 4.187, 28.988], [0.001, 5.606, 25.024], [7.889, 7.017, 27.006], [1.97, 8.425, 27.045], [1.975, 9.773, 25.013], [7.891, 5.597, 28.974], [7.891, 7.019, 30.938], [2.019, 8.378, 30.902], [1.973, 9.774, 28.989], [3.995, 11.131, 25.024], [3.956, 1.36, 27.008], [5.918, 2.79, 27.005], [5.921, 4.19, 25.009], [3.95, 11.092, 28.975], [3.956, 1.363, 30.936], [5.968, 2.741, 30.938], [5.922, 4.189, 28.987], [3.948, 5.636, 24.972], [3.956, 7.015, 27.006], [5.927, 8.46, 27.001], [5.923, 9.77, 25.011], [3.955, 5.624, 29.023], [3.956, 7.018, 30.935], [5.88, 8.413, 30.942], [5.923, 9.772, 28.987]]}, "superlattice_after_relaxing": {"cell_A": [[7.897, 0.0, 0.0], [0.0, 11.168, 0.0], [0.0, 0.0, 31.931]], "symbols": ["Mg", "S", "Mg", "S", "Mg", "S", "Mg", "S", "Mg", "S", "Mg", "S", "Mg", "S", "Mg", "S", "Mg", "S", "Mg", "S", "Mg", "S", "Mg", "S", "Mg", "S", "Mg", "S", "Mg", "S", "Mg", "S", "Mg", "S", "Mg", "S", "Mg", "S", "Mg", "S", "Mg", "S", "Mg", "S", "Mg", "S", "Mg", "S", "Mg", "S", "Mg", "S", "Mg", "S", "Mg", "S", "Mg", "S", "Mg", "S", "Mg", "S", "Mg", "S", "Ga", "As", "Ga", "As", "Ga", "P", "Ga", "As", "Ga", "As", "Ga", "As", "Ga", "As", "Ga", "P", "Ga", "As", "Ga", "As", "Ga", "As", "Ga", "As", "Ga", "As", "Ga", "P", "Ga", "P", "Ga", "P", "Ga", "As", "Ga", "As", "Ga", "P", "Ga", "As", "Ga", "As", "Ga", "As", "Ga", "As", "Ga", "P", "Ga", "As", "Ga", "As", "Ga", "As", "Ga", "As", "Ga", "As", "Ga", "P", "Ga", "P", "Ga", "P"], "positions_A": [[7.899, -0.076, 0.999], [7.897, 1.247, 3.049], [1.975, 2.659, 3.02], [1.979, 4.053, 0.996], [7.896, -0.132, 5.052], [7.896, 1.245, 7.063], [1.974, 2.665, 7.048], [1.975, 4.038, 5.033], [7.896, -0.128, 9.077], [7.897, 1.24, 11.098], [1.974, 2.66, 11.064], [1.974, 4.041, 9.059], [7.894, -0.147, 13.109], [7.886, 1.244, 15.135], [1.975, 2.674, 15.087], [1.974, 4.035, 13.066], [7.897, 5.481, 1.055], [7.896, 6.827, 3.08], [1.973, 8.233, 3.008], [1.971, 9.639, 0.994], [7.896, 5.452, 5.076], [7.896, 6.835, 7.076], [1.974, 8.25, 7.043], [1.973, 9.616, 5.024], [7.896, 5.457, 9.083], [7.897, 6.825, 11.1], [1.974, 8.24, 11.058], [1.974, 9.623, 9.056], [7.894, 5.445, 13.112], [7.882, 6.862, 15.118], [1.973, 8.271, 15.085], [1.974, 9.617, 13.056], [3.947, -0.115, 1.089], [3.949, 1.251, 3.095], [5.922, 2.658, 3.021], [5.919, 4.053, 0.999], [3.948, -0.138, 5.079], [3.948, 1.247, 7.078], [5.922, 2.665, 7.046], [5.922, 4.038, 5.033], [3.949, -0.131, 9.084], [3.948, 1.241, 11.097], [5.922, 2.657, 11.056], [5.922, 4.041, 9.056], [3.951, -0.149, 13.102], [3.959, 1.245, 15.117], [5.921, 2.691, 15.076], [5.922, 4.036, 13.052], [3.949, 5.523, 0.965], [3.949, 6.823, 3.035], [5.923, 8.235, 3.002], [5.926, 9.639, 0.98], [3.949, 5.457, 5.049], [3.949, 6.833, 7.062], [5.922, 8.252, 7.048], [5.923, 9.614, 5.023], [3.949, 5.46, 9.077], [3.948, 6.824, 11.101], [5.922, 8.241, 11.078], [5.923, 9.62, 9.067], [3.951, 5.447, 13.121], [3.963, 6.862, 15.139], [5.925, 8.327, 15.164], [5.923, 9.612, 13.087], [7.861, 11.201, 17.198], [7.894, 1.523, 19.129], [1.977, 2.948, 19.109], [1.975, 4.286, 17.088], [7.896, 11.272, 21.142], [7.889, 1.511, 23.054], [1.927, 2.884, 23.07], [1.976, 4.336, 21.111], [-0.001, 5.668, 17.182], [7.889, 7.18, 19.092], [1.972, 8.591, 19.17], [1.974, 9.854, 17.102], [7.89, 5.744, 21.065], [7.891, 7.163, 23.04], [2.018, 8.528, 23.031], [1.974, 9.925, 21.118], [3.986, 11.198, 17.172], [3.952, 1.523, 19.088], [5.92, 2.951, 19.114], [5.922, 4.284, 17.091], [3.949, 11.25, 21.071], [3.953, 1.514, 23.043], [5.967, 2.891, 23.064], [5.921, 4.334, 21.109], [3.949, 5.67, 17.209], [3.956, 7.179, 19.133], [5.925, 8.626, 19.144], [5.924, 9.881, 17.148], [3.956, 5.772, 21.142], [3.958, 7.169, 23.052], [5.883, 8.562, 23.069], [5.923, 9.927, 21.124], [7.853, 11.307, 24.98], [7.889, 1.512, 27.006], [1.981, 2.928, 27.023], [1.978, 4.337, 25.031], [7.895, 11.288, 29.025], [7.899, 1.475, 30.957], [1.938, 2.801, 30.893], [1.978, 4.348, 29.012], [0.001, 5.751, 25.023], [7.888, 7.163, 27.008], [1.969, 8.573, 27.07], [1.972, 9.922, 25.035], [7.893, 5.759, 28.988], [7.898, 7.102, 30.994], [2.009, 8.449, 30.846], [1.973, 9.937, 29.014], [3.993, 11.278, 25.025], [3.957, 1.507, 27.012], [5.917, 2.942, 27.037], [5.92, 4.338, 25.033], [3.95, 11.261, 28.995], [3.947, 1.451, 31.002], [5.959, 2.795, 30.901], [5.919, 4.347, 29.029], [3.949, 5.785, 24.976], [3.958, 7.166, 27.002], [5.929, 8.611, 27.011], [5.925, 9.922, 25.024], [3.952, 5.789, 29.022], [3.948, 7.13, 30.948], [5.888, 8.447, 30.832], [5.925, 9.935, 28.992]]}, "run_times": ["r²SCAN+rVV10 relaxation of a strained layer in VASP, 2 runs (4 to 32 atoms): 133 to 974 s each on 16 vCPUs (AMD EPYC, Intel Xeon).", "r²SCAN and HSE06 levels of a strained layer in VASP, 2 runs (4 to 32 atoms): 87 to 1,467 s each on 16 vCPUs (AMD EPYC).", "r²SCAN levels of a strained layer, without and with spin–orbit coupling, in VASP, 2 runs (4 to 32 atoms): 96 to 671 s each on 16 vCPUs (AMD EPYC, Intel Xeon).", "r²SCAN relaxation of the superlattice in VASP (128 atoms): 3,153 s on 60 vCPUs (AMD EPYC)."]}